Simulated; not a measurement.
{"formula": "La2Rh4Ge3Si", "space_group": "P-4m2", "property": "electric field gradients and quadrupole couplings", "method": {"name": "r²SCAN", "program": "dft", "known_error": "In our tests on 74 crystals, 83 quadrupole couplings of various elements lay typically 10% from the measured ones, and within 25% four times in five, though small ones can be far off."}, "notes": ["The gradients are for atoms at rest. Vzz is the tensor's principal value of largest size. A coupling is the size of eQVzz/h, for the isotope's tabulated quadrupole moment Q (Stone, IAEA, INDC(NDS)-0833, 2021). A site's number counts its element's sites in the structure's order."], "structure": {"cell": {"a": 4.271, "c": 10.064}, "sites": [["La", "2g", 0, 0.5, 0.2574], ["Rh", "1a", 0, 0, 0], ["Rh", "1b", 0.5, 0.5, 0], ["Rh", "2g", 0, 0.5, 0.6221], ["Ge", "1c", 0.5, 0.5, 0.5], ["Ge", "2g", 0, 0.5, 0.8712], ["Si", "1d", 0, 0, 0.5]], "relaxed_in": "r²SCAN", "starting_structure": "a calculated one from the Alexandria database"}, "values": {"sites": {"La": {"Vzz_1e21_V_per_m2": 2.56, "asymmetry": 0.39, "Vzz_axis": "along c", "isotope": "139La", "quadrupole_coupling_size_MHz": 12.8, "highest_NQR_line_MHz": 2.69}, "Rh1": {"Vzz_1e21_V_per_m2": 1.03, "asymmetry": 0.0}, "Rh2": {"Vzz_1e21_V_per_m2": 1.21, "asymmetry": 0.0}, "Rh3": {"Vzz_1e21_V_per_m2": -1.63, "asymmetry": 0.47}, "Ge1": {"Vzz_1e21_V_per_m2": -7.46, "asymmetry": 0.0, "isotope": "73Ge", "quadrupole_coupling_size_MHz": 35.4, "highest_NQR_line_MHz": 5.89}, "Ge2": {"Vzz_1e21_V_per_m2": -3.94, "asymmetry": 0.02, "isotope": "73Ge", "quadrupole_coupling_size_MHz": 18.7, "highest_NQR_line_MHz": 3.12}, "Si": {"Vzz_1e21_V_per_m2": -2.84, "asymmetry": 0.0}}}, "ground_state": {"method": "r²SCAN", "program": "dft", "energy_above_hull_meV_per_atom": 38, "magnetic_order": "none"}, "notes_on_the_results": {"notes": ["At Rh1, Rh2, Rh3, Ge1, Ge2 and Si, a coarser mesh of k-points may change the gradient by up to a quarter, or by 0.04 × 10²¹ V/m² where it is small."]}, "run_times": {"this_property": ["r²SCAN single point with electric field gradients (10 atoms, 2,250 k-points): 30 s on 16 vCPUs (AMD EPYC).", "r²SCAN single point with electric field gradients (10 atoms, 1,024 k-points): 33 s on 4 vCPUs (AMD EPYC).", "Together these used 10 vCPU-minutes."]}}